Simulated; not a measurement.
{"formula": "Ca2MgRuO6", "space_group": "C2/m", "property": "electric field gradients and quadrupole couplings", "method": {"name": "r²SCAN", "program": "dft", "known_error": "In our tests on 74 crystals, none a known magnet or with a U, 83 quadrupole couplings lay typically 10% from the measured ones, but small ones can be far off, and in four salts with nearly degenerate d orbitals Fe's Mössbauer splittings were mostly 1.6 to 3 times too large."}, "notes": ["The gradients are for atoms at rest. Vzz is the tensor's principal value of largest size. A coupling is the size of eQVzz/h, for the isotope's tabulated quadrupole moment Q (Stone, IAEA, INDC(NDS)-0833, 2021). A site's number counts its element's sites in the structure's order.", "The gradients are those of the magnetic state, whose order, uneven filling of the orbitals or slight distortion can give a site a gradient or an asymmetry that the structure's symmetry forbids. Where it makes a site's atoms differ, the largest is given. An NQR line leaves out the hyperfine field of that order, which would split it.", "The remaining notes are on the crystal's structure and ground state.", "Without a U, r²SCAN can turn an insulating oxide or halide with moments into a metal.", "r²SCAN can give a metal moments that are too large, or that the real one lacks, and can choose the wrong order."], "caution": "Some of these results are doubtful; see the notes after them.", "structure": {"cell": {"a": 9.355, "b": 5.443, "c": 5.477, "beta": 125.27}, "sites": [["Ca", "4i", 0.2494, 0, 0.7339], ["Mg", "2a", 0, 0, 0], ["Ru", "2d", 0, 0.5, 0.5], ["O", "4i", 0.2604, 0, 0.1675], ["O", "8j", 0.0511, 0.2552, 0.3108]], "relaxed_in": "r²SCAN", "starting_structure": "a calculated one from the Alexandria database"}, "values": {"sites": {"Ca": {"Vzz_1e21_V_per_m2": -2.46, "asymmetry": 0.44, "isotope": "43Ca", "quadrupole_coupling_size_MHz": 2.42, "highest_NQR_line_MHz": 0.509}, "Mg": {"Vzz_1e21_V_per_m2": -0.29, "asymmetry": 0.14, "Vzz_axis": "at 43° to its shortest bond (to O)", "isotope": "25Mg", "quadrupole_coupling_size_MHz": 1.39, "highest_NQR_line_MHz": 0.416}, "Ru": {"Vzz_1e21_V_per_m2": -2.8, "asymmetry": 0.23, "isotope": "101Ru", "quadrupole_coupling_size_MHz": 31.1, "highest_NQR_line_MHz": 9.24}, "O1": {"Vzz_1e21_V_per_m2": 4.42, "asymmetry": 0.86, "isotope": "17O", "quadrupole_coupling_size_MHz": 2.74, "highest_NQR_line_MHz": 0.741}, "O2": {"Vzz_1e21_V_per_m2": 4.72, "asymmetry": 0.21, "isotope": "17O", "quadrupole_coupling_size_MHz": 2.92, "highest_NQR_line_MHz": 0.87}}}, "ground_state": {"method": "r²SCAN", "program": "dft", "energy_above_hull_meV_per_atom": 19, "magnetic_order": "ferromagnetic"}, "notes_on_the_results": {"notes": ["At Ca, Ru, O1 and O2, a coarser mesh of k-points may change the gradient by up to a quarter, or by 0.04 × 10²¹ V/m² where it is small.", "Where the asymmetry is near 1, Vzz's sign and axis say little.", "The remaining notes are on the crystal's structure and ground state.", "The crystal lies 19 meV per atom above another structure of this formula, one from Alexandria in space group P2_1/c.", "The ground state leaves out spin–orbit coupling, which is strong on Ru, and can change or remove the moments, and with them the order and any gap."]}, "run_times": {"this_property": ["r²SCAN single point with electric field gradients, 2 runs (10 atoms, spin-polarised): 62 s (12×12×12 k-mesh) and 2.1 min (15×15×15 k-mesh) on 16 vCPUs (AMD EPYC)."]}}